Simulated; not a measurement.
{"formula": "NbW14Mo", "space_group": "Cmmm", "property": "electric field gradients and quadrupole couplings", "method": {"name": "r²SCAN", "program": "dft", "known_error": "In our tests on 74 crystals, 83 quadrupole couplings of various elements lay typically 10% from the measured ones, and within 25% four times in five, though small ones can be far off."}, "notes": ["Spin–orbit coupling is left out, which can move the gradients at and beside W. In our tests it moved some heavy elements' by next to nothing, and Bi's in Bi₂Se₃ by over half."], "caution": "Some of these results are doubtful; see the notes after them.", "structure": {"cell": {"a": 6.347, "b": 8.978, "c": 8.98}, "sites": [["Nb", "2a", 0, 0, 0], ["W", "2c", 0.5, 0, 0.5], ["W", "2d", 0, 0, 0.5], ["W", "4e", 0.25, 0.25, 0], ["W", "4f", 0.25, 0.25, 0.5], ["W", "8n", 0, 0.25, 0.2507], ["W", "8o", 0.2511, 0, 0.2517], ["Mo", "2b", 0.5, 0, 0]], "relaxed_in": "r²SCAN", "starting_structure": "a calculated one from the Alexandria database"}, "values": {"sites": null}, "ground_state": {"method": "r²SCAN", "program": "dft", "energy_above_hull_meV_per_atom": 4, "magnetic_order": "none"}, "notes_on_the_results": {"notes": ["The gradients are for atoms at rest. Vzz is the tensor's principal value of largest size, in 10²¹ V/m², and η its asymmetry. C_Q is the size of eQVzz/h, for ⁹³Nb, which has spin 9/2 and Q = −320 mb (Stone, IAEA, INDC(NDS)-0833, 2021). A site's number counts its element's sites in the structure's order. None is given as a value, since a gradient at Nb didn't settle.", "The gradient at Nb didn't settle, since its Vzz of about −0.50 changes by 0.18 on a coarser mesh of k-points.", "Vzz at other sites: W1 −1.19, W2 +1.68 (with η = 0.92, so of unsure sign), W3 +6.60, W4 −1.86, W5 −2.36, W6 +3.59, Mo −2.61. Vzz at W1, W4 and W5 is unsure, since it changes much with the k-points.", "At another element's site that isn't called unsure, a coarser mesh of k-points may change the gradient by up to a quarter, or by 0.04 × 10²¹ V/m² where it is small."]}, "run_times": {"this_property": ["r²SCAN single point with electric field gradients, 2 runs (16 atoms): 13 s (360 k-points) and 19 s (768 k-points) on 16 vCPUs (AMD EPYC)."]}}